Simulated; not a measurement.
{"formula": "Pd4Au3", "space_group": "Immm", "property": "Bader charges", "method": {"name": "r²SCAN, with Bader's analysis of the density", "program": "our DFT code", "known_error": "In our tests on over 100 crystals, our DFT code's and VASP's mean charges of an element differed by 0.01 e in the median, and by about 0.3 e at most, in perchlorates, where our DFT code's match a calculation with all the electrons."}, "notes": ["A Bader charge is not an oxidation state: in a salt it's usually smaller, and in an alloy it also counts how the atoms share the space.", "Our own script averages the atoms' charges, and gives any maximum of the density on a bond between two like atoms of a non-metal or metalloid to those atoms.", "Electrons between the atoms, as in an electride, count as an atom's unless the density has a maximum there.", "The values leave out spin–orbit coupling."], "structure": {"cell": {"a": 2.832, "b": 3.959, "c": 19.977}, "sites": [["Pd", "4i", 0, 0, 0.2847], ["Pd", "4i", 0, 0, 0.428], ["Au", "2a", 0, 0, 0], ["Au", "4i", 0, 0, 0.1443]], "relaxed_in": "r²SCAN", "starting_structure": "a calculated one from the Alexandria database"}, "values": {"mean_charges_e": {"Pd": 0.07, "Au": -0.09}, "mean_basin_volumes_Å3": {"Pd": 15.1, "Au": 17.2}}, "ground_state": {"method": "r²SCAN", "program": "our DFT code", "energy_above_hull_meV_per_atom": 12, "magnetic_order": "none"}, "run_times": {"this_property": ["Our DFT code, r²SCAN single point with Bader charges (7 atoms, 784 k-points): 16 s on 4 vCPUs (AMD EPYC)."]}}